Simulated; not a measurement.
{"defect": "interstitial O", "place": "2.2 Å into the monoclinic HfO₂ from interface 2, monoclinic HfO₂(001) over amorphous SiO₂", "stack": "monoclinic HfO₂(001) on amorphous SiO₂", "series": ["interstitial O in a stack of monoclinic HfO₂(001) on amorphous SiO₂, by its depth at interface 2, monoclinic HfO₂(001) over amorphous SiO₂", "an interstitial at one place by the interface (at atom O212) in a stack of monoclinic HfO₂(001) on amorphous SiO₂, by its element"], "model": "The clean cell has 267 atoms and is 11.5 × 11.6 Å in the plane. It repeats 13 Å of monoclinic HfO₂ and 14 Å of amorphous SiO₂, with no vacuum. The periodic stack has 13 Å of monoclinic HfO₂(001), at its own lattice, and 14 Å of amorphous SiO₂, with two abrupt interfaces and no hydrogen. The glass was melted and quenched between the crystal's faces, with springs to keep the crystal whole, on the learned potential NEP89, and then annealed on the learned potential PET-MAD, while a restraint kept the layers from polarising along the normal. This one was chosen from 8 that r²SCAN relaxed, by their energies, gaps, built-in fields and odd coordinations. r²SCAN aged it by keeping whichever of 377 local disturbances lowered it, and relaxed its atoms and its period. It is one model of many possible local structures.", "method": "Plane-wave PAW DFT in our DFT code, with waves that fade out about a cutoff of 510 eV and end at 561, the one k-point (¼, ¼, ¼) and 0.01 eV of Gaussian smearing. The meta-GGA r²SCAN and the screened hybrid HSE06 each relaxed all the atoms, at a fixed lattice. The learned potential PET-MAD, which knows no charge, relaxed 122 starts near this site and proposed 32 forms. Rough neutral single points, and then the relaxed states' orbitals, suggested which charges could be stable with the Fermi level between about -0.6 and 6.9 eV on HSE06's scale below. No charge past ±4 was tried, nor past ±2 in a cell that differs from the clean one only by an O atom or an added H. r²SCAN relaxed the likeliest forms, and some that were built by rule, with the charge +2, +1, 0, −1 or −2. In each charge that it held, it also relaxed any new form among the lowest two that another learned potential found from those forms and 32 or more distortions. That search had two rounds, whose starts and forms are counted together, repeats included. The second had more and other distortions, and handed up to twice as many forms to r²SCAN. Where the added atom had taken a like atom's site, the atoms were numbered anew so that the interstitial comes last, if that centred the model of the images better or let a lower form at the same place count. HSE06 relaxed the lowest of them and further starts, with the charge +2, +1, 0, −1 or −2. Each charge's lowest state was then solved again, in every functional, with a free spin and a search for lower electronic states. A charge counts only if it stays at the defect. Its periodic images are removed by this study's own solution of Komsa and Pasquarello's model, with a Gaussian charge and a fitted dipole between layers of calculated permittivity, lined up at the far atoms. As a check, HSE06 relaxed each state again in a cell of twice the area, without that search. A layer's band edges are calculated apart, in the same functional on a k-mesh, and lined up by the potential at its inner atoms. They are the bulk material's, and lack a thin layer's confinement, though a monolayer's are those of the lone sheet. A crystal's have r²SCAN's shift from spin–orbit coupling, which nothing else has, and a glass's lie in the tails of its bands. No energy has vibrations or temperature.", "known_errors": "Against 10 measured levels of dangling bonds at Si and SiC under SiO₂, HSE06 was 0.58 eV off on average (28% of the gap). That failed our check, as it did no better between like cases than predicting no change. On Si its +1/0 levels were on average 0.31 eV too low (28%), and its 0/−1 levels 0.13 eV too high (12%). On SiC those of a C adatom over a second-layer C, which may not be the measured centre, were 2.01 eV too high (62%). Against 46 measured levels of main-group defects in bulk crystals, placed in the middle of such stacks' channels, HSE06 gave a value for 43, and was 0.13 eV off on average (7% of the gap). That missed our marks, but beat predicting no change between like cases. Against 24 measured levels of transition metals placed likewise, HSE06 was 0.18 eV off on average (13% of the gap). That passed our check. Against 9 measured levels in insulators, which are less surely assigned, HSE06 gave a value for 7, and was 0.54 eV off on average (8% of the insulator's calculated gap), mostly too low. That missed our marks, but beat predicting no change between like cases. Against 36 measured valence offsets at insulators, HSE06 was 0.73 eV off on average (36% of their size), mostly too low. That missed our marks, but beat predicting no change between like cases. HSE06's isotropic hyperfine couplings were a median of 22% from 9 measured ones. That missed our marks, but beat predicting no change between like cases. This stack's HSE06 barrier for holes from monoclinic HfO₂ into amorphous SiO₂, as a mean over its interfaces, is 0.44 eV (43%) under the median of 2 laboratories' measurements. A 4×4 k-mesh moved r²SCAN's formation energies of seven defects by up to 0.03 eV (about 1%) in a stack on Si that is 12 Å wide, and a Si vacancy's by 0.18 eV (about 5%) in one of 11 Å. The search for forms had one round unless the method says two, and it can miss a lower one, above all in a glass. After one round, a harder search put some charge over 0.1 eV lower in r²SCAN in 18 of 70 random defects, by 0.55 eV on average (19% of those formation energies) and up to 1.3. After two, a third round did so in 8 of 50 others, by 0.47 eV on average (23% of those formation energies) and up to 1.0. A state with fewer than two unpaired electrons had our DFT code's light search for lower electronic states, and its standard one lowered none of 180 such states. In 139 defects, VASP's r²SCAN levels on the same structures differed by 0.02 eV on average (0.8% of the first layer's HSE06 gap).", "notes": ["In HSE06 these atoms have left their sites in the clean stack, by up to 1.6 Å: in charge −1 and −2, Si159. The energies and levels of such a charge include that rearrangement.", "In charge −1 it lies 0.8 Å into the amorphous SiO₂ from interface 2, monoclinic HfO₂(001) over amorphous SiO₂.", "In charge −2 it lies 0.9 Å into the amorphous SiO₂ from interface 2, monoclinic HfO₂(001) over amorphous SiO₂."], "conventions": "Edges, levels and orbitals count from each functional's own valence edge of monoclinic HfO₂, where that layer comes nearest to the defect. A formation energy has the Fermi level there, and exchanges atoms with O₂ molecules. Atoms keep their numbers in the clean stack. The near atoms' places count from the defect's centre, with z across the layers. Each is at its periodic image nearest that, so a bond may cross the cell's edge. An IAO charge is an atom's charge in our DFT code's intrinsic atomic orbitals. A distortion includes any shift of whole layers against each other, which so small a cell can exaggerate.", "band_edges_eV": {"HSE06": {"monoclinic HfO₂": {"valence": 0.0, "conduction": 5.68}, "amorphous SiO₂": {"valence": -0.61, "conduction": 6.87}}, "HISS": {"monoclinic HfO₂": {"valence": 0.0, "conduction": 6.51}, "amorphous SiO₂": {"valence": -0.66, "conduction": 7.88}}, "TASK": {"monoclinic HfO₂": {"valence": 0.0, "conduction": 5.51}, "amorphous SiO₂": {"valence": -0.54, "conduction": 7.96}}, "r²SCAN": {"monoclinic HfO₂": {"valence": 0.0, "conduction": 4.58}, "amorphous SiO₂": {"valence": -0.5, "conduction": 5.87}}, "G₀W₀ from HSE06, in the bulk crystal, on HSE06's scale, with no like correction to the defect's levels": {"known_error": "G₀W₀'s edges aren't shown to be better than the hybrids'. It has no vertex terms or vibrations, its gap of Si is 1.41 eV, or 26% over the 1.12 measured at room temperature, and a start from r²SCAN made seven crystals' gaps 6 to 15% narrower.", "monoclinic HfO₂": {"valence": -0.84, "conduction": 5.76}}}, "lowest held charges as the Fermi level rises through the gap of monoclinic HfO₂": {"HSE06": ["+1", "0", "−1", "−2"], "HISS": ["+1", "0", "−1", "−2"], "TASK": ["0", "−1", "−2"], "r²SCAN": ["0", "−1", "−2"]}, "charge_transition_levels": [{"charges": "+1/0", "eV": {"HSE06": 0.09, "HISS": 0.49, "TASK": -0.46}, "against monoclinic HfO₂": {"in the gap": ["HSE06", "HISS"], "under the valence edge": ["TASK"]}, "in_HSE06": {"both_charges_can_be_the_lowest": true, "mass_weighted_distortion_angstrom_root_u": 3.7, "from the edges of monoclinic HfO₂, eV": {"over_valence": 0.09, "under_conduction": 5.59}, "from the edges of amorphous SiO₂, eV": {"over_valence": 0.69, "under_conduction": 6.78}, "at the fixed atoms of charge +1": {"vertical_level_eV": 1.85, "relaxation_energy_eV": 1.76}, "eV in a cell of twice the area": 0.08}}, {"charges": "0/−1", "eV": {"HSE06": 1.55, "HISS": 2.0, "TASK": 0.5, "r²SCAN": 0.61}, "against monoclinic HfO₂": {"in the gap": ["HSE06", "HISS", "TASK", "r²SCAN"]}, "in_HSE06": {"both_charges_can_be_the_lowest": true, "mass_weighted_distortion_angstrom_root_u": 26.3, "note": "The two charges differ in their bonds, so the distortion and any relaxation energy include that rebonding, which may have a barrier.", "from the edges of monoclinic HfO₂, eV": {"over_valence": 1.55, "under_conduction": 4.13}, "from the edges of amorphous SiO₂, eV": {"over_valence": 2.15, "under_conduction": 5.32}, "eV in a cell of twice the area": 1.67}}, {"charges": "−1/−2", "eV": {"HSE06": 1.6, "HISS": 2.23, "TASK": 0.89, "r²SCAN": 0.92}, "against monoclinic HfO₂": {"in the gap": ["HSE06", "HISS", "TASK", "r²SCAN"]}, "in_HSE06": {"both_charges_can_be_the_lowest": true, "mass_weighted_distortion_angstrom_root_u": 3.3, "from the edges of monoclinic HfO₂, eV": {"over_valence": 1.6, "under_conduction": 4.08}, "from the edges of amorphous SiO₂, eV": {"over_valence": 2.21, "under_conduction": 5.26}, "at the fixed atoms of charge −1": {"vertical_level_eV": 3.28, "relaxation_energy_eV": 1.68}, "at the fixed atoms of charge −2": {"vertical_level_eV": 0.36, "relaxation_energy_eV": 1.25}, "eV in a cell of twice the area": 1.45}}], "U = E(q+1) + E(q−1) − 2E(q), in eV, by q": {"0": {"HSE06": 1.46, "HISS": 1.51, "TASK": 0.96}, "−1": {"HSE06": 0.06, "HISS": 0.22, "TASK": 0.39, "r²SCAN": 0.31}}, "charge_states": [{"charge": "+1", "formation_energy_eV": {"HSE06": 0.98, "HISS": 0.54}, "in_HSE06": {"net_spin_moment_mu_B": 1, "atoms": [{"atom": "O268", "bonds_angstrom": {"O95": 1.441, "Hf8": 2.206, "Hf5": 2.218}, "bond_angles_degrees": [79.6, 119.0, 143.3], "iao_charge": -0.41}, {"atom": "O212", "bonds_angstrom": {"Si187": 1.657, "Hf5": 2.13}, "bond_angles_degrees": [129.1], "iao_charge": -0.57, "iao_charge_in_the_clean_stack": -0.87}, {"atom": "O239", "bonds_angstrom": {"Si187": 1.659, "Si159": 1.686}, "bond_angles_degrees": [138.9], "iao_charge": -0.76, "iao_charge_in_the_clean_stack": -0.89}, {"atom": "Hf5", "bonds_angstrom": {"O112": 2.042, "O128": 2.048, "O110": 2.099, "O212": 2.13, "O223": 2.131, "O268": 2.218, "O251": 2.225}, "iao_charge": 1.57, "iao_charge_in_the_clean_stack": 1.58}, {"atom": "Hf8", "bonds_angstrom": {"O143": 1.982, "O126": 2.068, "O102": 2.13, "O113": 2.131, "O234": 2.167, "O268": 2.206}, "iao_charge": 1.58, "iao_charge_in_the_clean_stack": 1.6}], "new_bonds_angstrom": {"Hf5–O268": 2.22, "Hf8–O268": 2.21, "O95–O268": 1.44}, "broken_bonds_angstrom": {"Hf5–O239": 3.36, "Hf8–O212": 3.56}, "largest_move_of_a_host_atom_angstrom": {"within 5 Å": 1.13, "beyond": 0.2}, "hirshfeld_spins": {"O212": 0.61, "O239": 0.29}, "hyperfine_couplings_MHz": [{"atom": "O212", "isotope": "O-17", "isotropic": -35.7, "principal_values": [-250.1, 71.1, 71.9]}, {"atom": "O239", "isotope": "O-17", "isotropic": -18.3, "principal_values": [-128.4, 36.6, 36.8]}, {"atom": "Si187", "isotope": "Si-29", "isotropic": 37.0, "principal_values": [35.2, 37.6, 38.4]}, {"atom": "O268", "isotope": "O-17", "isotropic": -17.4, "principal_values": [-23.4, -14.9, -14.0]}], "localised_orbitals": [{"eV": 1.22, "spin": "down", "filling": 0.0, "share_on_the_near_atoms": 0.67, "largest_shares": {"O212": 0.57, "O239": 0.27}}], "included_correction_for_periodic_images_eV": 0.05, "near_atoms_angstrom": {"O268": [-0.08, 0.12, -0.35], "O95": [0.29, 0.62, 0.95], "Hf8": [1.84, 1.1, -0.82], "Hf19": [0.92, -1.25, 1.79], "Hf5": [-2.23, 0.05, -0.9], "O113": [2.42, -0.68, 0.2], "O112": [-2.19, 1.64, 0.37], "O128": [-1.91, -1.93, -0.49], "O212": [-0.97, -0.15, -2.61], "O126": [0.61, 2.71, -0.41], "O84": [-1.13, -1.44, 2.14], "O107": [0.71, -2.8, 0.42], "Hf14": [-0.53, 2.54, 1.5], "O234": [1.89, -0.35, -2.43], "O243": [0.17, -2.55, -2.28], "O55": [0.53, -0.1, 3.55], "Si187": [-0.43, -1.53, -3.35], "O110": [-3.71, -0.45, 0.5], "O102": [3.28, 1.81, 0.58], "O251": [-2.61, 1.87, -2.12], "O143": [3.21, 1.93, -1.99], "O223": [-3.83, -0.56, -2.16], "O239": [-2.02, -1.68, -3.78], "Si159": [-3.44, -0.76, -3.74]}}, "change of HSE06's formation energy in a cell of twice the area, eV": -0.04}, {"charge": "0", "formation_energy_eV": {"HSE06": 1.07, "HISS": 1.04, "r²SCAN": 0.85}, "in_HSE06": {"net_spin_moment_mu_B": 0, "atoms": [{"atom": "O268", "bonds_angstrom": {"O95": 1.446, "Hf8": 2.261, "Hf5": 2.348}, "bond_angles_degrees": [76.8, 125.3, 127.9], "iao_charge": -0.41}, {"atom": "Hf5", "bonds_angstrom": {"O212": 1.968, "O112": 2.062, "O128": 2.063, "O223": 2.135, "O110": 2.189, "O251": 2.222, "O268": 2.348}, "iao_charge": 1.56, "iao_charge_in_the_clean_stack": 1.58}, {"atom": "O239", "bonds_angstrom": {"Si159": 1.641, "Si187": 1.644}, "bond_angles_degrees": [127.2], "iao_charge": -0.91, "iao_charge_in_the_clean_stack": -0.89}, {"atom": "Hf8", "bonds_angstrom": {"O143": 1.991, "O126": 2.071, "O113": 2.137, "O102": 2.144, "O234": 2.153, "O268": 2.261, "O95": 2.39}, "iao_charge": 1.59, "iao_charge_in_the_clean_stack": 1.6}, {"atom": "O212", "bonds_angstrom": {"Si187": 1.616, "Hf5": 1.968}, "bond_angles_degrees": [124.3], "iao_charge": -0.86, "iao_charge_in_the_clean_stack": -0.87}], "new_bonds_angstrom": {"Hf5–O268": 2.35, "Hf8–O268": 2.26, "O95–O268": 1.45}, "broken_bonds_angstrom": {"Hf5–O239": 3.37, "Hf8–O212": 3.26}, "largest_move_of_a_host_atom_angstrom": {"within 5 Å": 0.85, "beyond": 0.26}, "included_correction_for_periodic_images_eV": -0.01, "near_atoms_angstrom": {"O268": [0.0, 0.0, 0.0], "O95": [0.49, 0.73, 1.14], "Hf8": [1.81, 1.07, -0.82], "Hf19": [0.89, -1.24, 1.77], "Hf5": [-2.15, 0.06, -0.94], "O212": [-0.82, -0.06, -2.38], "O113": [2.46, -0.7, 0.18], "O112": [-2.16, 1.66, 0.37], "O128": [-1.9, -1.93, -0.48], "O126": [0.54, 2.66, -0.46], "O84": [-1.14, -1.41, 2.15], "O107": [0.7, -2.81, 0.46], "Hf14": [-0.55, 2.57, 1.51], "O234": [1.98, -0.35, -2.42], "O243": [0.18, -2.51, -2.23], "Si187": [-0.51, -1.41, -3.22], "O55": [0.53, -0.18, 3.65], "O110": [-3.71, -0.44, 0.52], "O102": [3.27, 1.82, 0.57], "O251": [-2.64, 1.89, -2.11], "O143": [3.18, 1.95, -1.97], "O223": [-3.79, -0.58, -2.14], "O239": [-2.03, -1.78, -3.75], "Si159": [-3.36, -0.82, -3.72]}}, "change of HSE06's formation energy in a cell of twice the area, eV": -0.05, "higher_forms_without_the_electronic_search": {"HSE06": [{"eV_higher": 0.1, "net_spin_moment_mu_B": 0, "new_bonds_angstrom": {"Hf5–O268": 2.09, "Hf8–O268": 2.2, "O212–O268": 1.43}, "broken_bonds_angstrom": {"Hf5–O239": 3.36, "Hf8–O212": 3.25}}], "r²SCAN": [{"eV_higher": 0.13, "net_spin_moment_mu_B": 0, "new_bonds_angstrom": {"Hf5–O268": 2.17, "Si187–O268": 1.71, "O212–O268": 1.47}, "broken_bonds_angstrom": {"Hf5–O239": 3.37, "Si187–O212": 2.75}}, {"eV_higher": 0.14, "net_spin_moment_mu_B": 2, "new_bonds_angstrom": {"Hf2–O268": 2.0, "Si159–O268": 1.6}, "broken_bonds_angstrom": {"Si159–O239": 3.36}}, {"eV_higher": 0.57, "net_spin_moment_mu_B": 0, "new_bonds_angstrom": {"Hf5–O268": 2.2, "Si187–O234": 2.0, "Si187–O268": 1.73, "O239–O268": 1.45}, "broken_bonds_angstrom": {"Hf5–O239": 3.25, "Si187–O239": 2.83}}, {"eV_higher": 0.95, "net_spin_moment_mu_B": 0, "new_bonds_angstrom": {"Hf8–O134": 2.58, "O134–O268": 1.47, "Si188–O268": 1.67}, "broken_bonds_angstrom": {"O134–Si188": 2.54}}, {"eV_higher": 1.71, "net_spin_moment_mu_B": 0, "new_bonds_angstrom": {"Hf4–O268": 2.31, "Hf8–O268": 2.2, "O134–O268": 1.56}, "broken_bonds_angstrom": {"Hf4–O101": 3.14}}]}}, {"charge": "−1", "formation_energy_eV": {"HSE06": 2.62, "HISS": 3.04, "r²SCAN": 1.46}, "in_HSE06": {"net_spin_moment_mu_B": 1, "atoms": [{"atom": "O268", "bonds_angstrom": {"Si159": 1.602, "Hf2": 2.007}, "bond_angles_degrees": [134.8], "iao_charge": -0.85}, {"atom": "O143", "bonds_angstrom": {"Hf2": 2.072, "Hf8": 2.179}, "bond_angles_degrees": [114.5], "iao_charge": -0.44, "iao_charge_in_the_clean_stack": -0.7}, {"atom": "Si159", "bonds_angstrom": {"O268": 1.602, "O214": 1.606, "O238": 1.614, "O223": 1.66}, "bond_angles_degrees": [103.1, 106.5, 106.6, 108.7, 115.0, 116.5], "iao_charge": 1.78, "iao_charge_in_the_clean_stack": 1.8}, {"atom": "O239", "bonds_angstrom": {"Si187": 1.588, "Hf5": 2.074}, "bond_angles_degrees": [98.7], "iao_charge": -0.88, "iao_charge_in_the_clean_stack": -0.89}], "new_bonds_angstrom": {"Hf2–O268": 2.01, "Si159–O268": 1.6}, "broken_bonds_angstrom": {"Si159–O239": 3.37}, "largest_move_of_a_host_atom_angstrom": {"within 5 Å": 1.65, "beyond": 0.73}, "hirshfeld_spins": {"O143": 0.78, "O234": 0.12}, "hyperfine_couplings_MHz": [{"atom": "O143", "isotope": "O-17", "isotropic": -44.3, "principal_values": [-297.6, 82.2, 82.7]}, {"atom": "O234", "isotope": "O-17", "isotropic": -35.3, "principal_values": [-79.0, -13.7, -13.2]}, {"atom": "Hf2", "isotope": "Hf-177", "isotropic": -25.9, "principal_values": [-27.8, -27.0, -23.0]}, {"atom": "O131", "isotope": "O-17", "isotropic": -10.1, "principal_values": [-21.1, -4.7, -4.5]}], "localised_orbitals": [{"eV": 2.83, "spin": "down", "filling": 0.0, "share_on_the_near_atoms": 0.89, "largest_shares": {"O143": 0.69, "O234": 0.11}}], "included_correction_for_periodic_images_eV": 0.08, "near_atoms_angstrom": {"O95": [0.44, 0.59, 1.05], "O212": [-0.17, 0.09, -1.64], "Hf8": [1.56, 0.93, -0.73], "Hf19": [0.89, -1.23, 1.82], "O113": [2.34, -0.85, 0.17], "Hf5": [-2.32, -0.1, -1.22], "O112": [-2.17, 1.5, 0.24], "O128": [-1.85, -1.94, -0.39], "O126": [0.52, 2.69, -0.45], "Hf14": [-0.5, 2.36, 1.44], "O84": [-1.14, -1.49, 2.21], "Si187": [-0.25, -1.14, -2.78], "O107": [0.68, -2.9, 0.59], "O243": [0.39, -2.44, -2.01], "O234": [2.34, -0.14, -2.42], "O239": [-1.82, -1.12, -2.96], "O55": [0.51, -0.23, 3.7], "O143": [2.91, 2.12, -1.97], "O223": [-4.22, -0.29, -2.04], "Hf2": [4.89, 2.1, -1.35], "O238": [-3.74, 0.89, -4.38], "Si159": [-4.88, 0.18, -3.49], "O268": [5.38, 1.14, -3.05], "O214": [-5.29, -1.16, -4.27]}}, "change of HSE06's formation energy in a cell of twice the area, eV": 0.07, "higher_forms_without_the_electronic_search": {"HSE06": [{"eV_higher": 0.49, "net_spin_moment_mu_B": 1, "new_bonds_angstrom": {"Hf2–O223": 2.03, "Hf5–O268": 2.29, "Hf6–O239": 2.13, "Si187–O268": 1.69}, "broken_bonds_angstrom": {"Hf5–O223": 4.33, "Hf6–O223": 3.53, "Si187–O239": 4.17}}, {"eV_higher": 0.89, "net_spin_moment_mu_B": 1, "new_bonds_angstrom": {"Hf5–O268": 1.97, "Hf19–O212": 2.26, "Si187–O268": 1.61}, "broken_bonds_angstrom": {"Hf5–O239": 3.44, "Si187–O212": 3.43}}], "r²SCAN": [{"eV_higher": 0.81, "net_spin_moment_mu_B": 1, "new_bonds_angstrom": {"Hf5–O268": 2.18, "Hf8–O268": 2.22, "Hf19–O268": 2.26}, "broken_bonds_angstrom": {"Hf5–O239": 3.44, "Hf8–O212": 3.35}}, {"eV_higher": 0.84, "net_spin_moment_mu_B": 1, "new_bonds_angstrom": {"Hf5–O268": 1.98, "Hf19–O212": 2.26, "Si187–O268": 1.62}, "broken_bonds_angstrom": {"Hf5–O239": 3.44, "Si187–O212": 3.43}}, {"eV_higher": 1.6, "net_spin_moment_mu_B": 1, "new_bonds_angstrom": {"Hf4–O268": 2.16, "Hf8–O268": 2.1, "Hf18–O126": 2.57}, "broken_bonds_angstrom": {"Hf5–O239": 3.25, "Hf8–O212": 3.13}}]}}, {"charge": "−2", "formation_energy_eV": {"HSE06": 4.22, "HISS": 5.27, "r²SCAN": 2.38}, "in_HSE06": {"net_spin_moment_mu_B": 0, "atoms": [{"atom": "O268", "bonds_angstrom": {"Si159": 1.59, "Hf2": 2.021}, "bond_angles_degrees": [135.2], "iao_charge": -0.87}, {"atom": "Si159", "bonds_angstrom": {"O268": 1.59, "O214": 1.61, "O238": 1.616, "O223": 1.661}, "bond_angles_degrees": [103.8, 106.0, 106.9, 109.1, 114.7, 116.1], "iao_charge": 1.77, "iao_charge_in_the_clean_stack": 1.8}, {"atom": "O239", "bonds_angstrom": {"Si187": 1.592, "Hf5": 2.064}, "bond_angles_degrees": [98.4], "iao_charge": -0.88, "iao_charge_in_the_clean_stack": -0.89}], "new_bonds_angstrom": {"Hf2–O268": 2.02, "Si159–O268": 1.59}, "broken_bonds_angstrom": {"Si159–O239": 3.33}, "largest_move_of_a_host_atom_angstrom": {"within 5 Å": 1.62, "beyond": 0.72}, "included_correction_for_periodic_images_eV": 0.25, "near_atoms_angstrom": {"O95": [0.44, 0.6, 1.03], "O212": [-0.17, 0.11, -1.66], "Hf8": [1.65, 0.97, -0.81], "Hf19": [0.89, -1.2, 1.79], "O113": [2.36, -0.84, 0.17], "Hf5": [-2.31, -0.09, -1.22], "O112": [-2.18, 1.52, 0.24], "O128": [-1.86, -1.93, -0.39], "O126": [0.51, 2.7, -0.45], "Hf14": [-0.49, 2.36, 1.41], "O84": [-1.14, -1.48, 2.21], "O107": [0.66, -2.88, 0.59], "Si187": [-0.26, -1.14, -2.8], "O243": [0.35, -2.45, -2.04], "O234": [2.26, -0.37, -2.45], "O239": [-1.85, -1.12, -2.95], "O55": [0.51, -0.21, 3.69], "O223": [-4.22, -0.28, -2.04], "Hf2": [4.82, 2.1, -1.43], "O238": [-3.7, 0.88, -4.39], "Si159": [-4.86, 0.18, -3.51], "O268": [5.4, 1.14, -3.11], "O214": [-5.25, -1.17, -4.29]}}, "change of HSE06's formation energy in a cell of twice the area, eV": -0.08, "higher_forms_without_the_electronic_search": {"r²SCAN": [{"eV_higher": 1.09, "net_spin_moment_mu_B": 0, "new_bonds_angstrom": {"Hf5–O95": 2.14, "Hf14–O268": 2.01, "Hf19–O268": 2.08, "Hf28–O268": 2.28}, "broken_bonds_angstrom": {"Hf5–O239": 3.46, "Hf8–O212": 3.18}}, {"eV_higher": 1.77, "net_spin_moment_mu_B": 0, "new_bonds_angstrom": {"Si177–O268": 1.73, "Si187–O268": 1.59}, "broken_bonds_angstrom": {"Si187–O212": 3.22}}]}}], "to_add_to_HSE06's_formation_energies_eV": {"with O from monoclinic HfO₂ that is in equilibrium with the element Hf": 5.45}, "charges_tried_and_not_held": {"HSE06": {"+2": "the charge or a change of bonds went elsewhere in the stack"}, "r²SCAN": {"+2": "a hole lay in the stack's own filled states, wholly or in part"}}, "agreement_of_the_functionals": {"formation_energies_of_one_sign": "4 of 4"}, "run_times": ["r²SCAN relaxation in our DFT code, 15 runs (267 to 268 atoms): 128 to 1,846 s each on 16 vCPUs (AMD EPYC, Intel Xeon, Intel Xeon 6975P-C).", "search of the defect's forms with the learned potential PET-MAD, 2 runs (268 atoms): 749 to 762 s each on 16 vCPUs (AMD EPYC).", "r²SCAN single point with a search for lower states in our DFT code, 4 runs (267 to 268 atoms): 174 to 698 s each on 32 vCPUs (AMD EPYC, AMD EPYC 9755, Intel Xeon).", "r²SCAN rough single points on the proposed forms in our DFT code, 8 runs (268 atoms): 250 to 568 s each on 16 vCPUs (AMD EPYC, Intel Xeon, Intel Xeon 6975P-C).", "relaxations with a learned potential, and not DFT, 6 runs (268 atoms): 9 to 17 s each on one shared H100.", "r²SCAN relaxation in our DFT code, 11 runs (267 to 268 atoms): 17 to 45 s each on one H100.", "r²SCAN single point with a search for lower states in our DFT code, 4 runs (268 atoms): 19 to 23 s each on one H100.", "HSE06 relaxation in our DFT code (267 atoms): 445 s on 32 vCPUs (AMD EPYC).", "HSE06 single point with a search for lower states in our DFT code (267 atoms): 61 s on one H200.", "HSE06 relaxation in our DFT code, 14 runs (268 to 535 atoms): 21 to 232 s each on one H100.", "HSE06 single point with a search for lower states in our DFT code, 12 runs (268 atoms): 65 to 180 s each on one H100.", "HISS single point with a search for lower states in our DFT code, 4 runs (268 atoms): 89 to 133 s each on one H100.", "HISS single point with a search for lower states in our DFT code (267 atoms): 89 s on one H200.", "TASK single point with a search for lower states in our DFT code, 4 runs (268 atoms): 23 to 27 s each on one H100.", "TASK single point with a search for lower states in our DFT code (267 atoms): 20 s on one H200."]}